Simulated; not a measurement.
{"formula": "Ga4AsP3", "space_group": "P-43m", "property": "point defect", "of": {"defect": "Si on Ga's site"}, "method": {"name": "r²SCAN supercell at one k-point, searched from several starting structures in PBEsol, corrected for its size, and set against HSE06's band edges", "program": "VASP 6.6.1, with our DFT code for the band edges and the permittivity, and pydefect 0.10.1 for the correction", "known_error": "Twenty donors' levels were 0.15 eV from measured ones on average, but the seven deeper than 0.1 eV were 0.4 off and the worst 1.4; formation energies were 0.5 eV off for Schottky and Frenkel pairs, nearly all in halides, and a like calculation of neutral oxygen vacancies was 0.8 eV off."}, "notes": ["Charges from +1 to −1 were calculated, in a supercell of 48 atoms whose images lie 9.5 Å apart. There, at one mean-value k-point, away from Γ, VASP relaxed nine defect structures with PBEsol, and then, with r²SCAN, the best at each charge that the defect held. A relaxation stops, often at its first step in the second functional, once it is predicted to gain under 4 meV more in the first or 8 meV in the second, and that gain is counted. One that runs out of steps may have up to 50 meV left. The size correction (after Kumagai and Oba) uses a static permittivity of 11.8.", "A DX centre isn't ruled out, since the search has missed that deep state of charge −1 in other such donors. Only the nearest neighbours are listed, so longer bonds may be left out.", "The remaining notes are on the crystal's structure and ground state.", "The gap in r²SCAN is typically 20 to 30% too narrow, by our tests."], "values": {"host_band_gap_eV": 1.94, "stable_charges": [1, 0], "transition_levels": [{"charges": "+1/0", "above_valence_band_eV": 1.91, "below_conduction_band_eV": 0.03, "kind": "shallow donor"}], "formation_energy_with_fermi_level_at_valence_band_top_eV": {"+1": -0.68, "0": 1.23, "-1": 3.56}, "formation_energy_with_fermi_level_in_mid_gap_eV": 0.29, "growth_for_these_energies": {"favours_the_defect": "most", "chemical_potentials_from_elements_at_0_K_eV": {"Si": 0.0, "Ga": -0.66}, "in_equilibrium_with": ["the phases into which the crystal would decompose, in its place", "solid GaP from the Materials Project", "solid SiAs (structure by analogy)"]}}, "structure": {"cell": {"a": 5.505}, "sites": [["Ga", "4e", 0.2542, 0.2542, 0.2542], ["As", "1a", 0, 0, 0], ["P", "3c", 0, 0.5, 0.5]], "relaxed_in": "r²SCAN", "starting_structure": "an ordered model of a disordered alloy, made by putting other elements into a structure from the Materials Project or the Crystallography Open Database and relaxing it with the learned potential PET-OMat"}, "ground_state": {"method": "r²SCAN", "program": "our DFT code", "energy_above_hull_meV_per_atom": 6, "magnetic_order": "none"}, "notes_on_the_results": {"notes": ["Aligned by the mean electrostatic potential, HSE06's valence-band top lies 0.23 eV below r²SCAN's, and its conduction-band bottom 0.14 eV above r²SCAN's, whose gap is 1.58 eV with the supercell's settings. Unless it is said below, a deep level stays put while those edges move, so its depth changes by that edge's shift.", "The level (+1/0) is shallow: no deeper state of its electron was found by a search that began in PBEsol, and a hydrogen-like model with a calculated band mass of 0.34 free-electron masses binds it by roughly 0.033 eV. No negative state was found to be stable in the gap (though the crossing (+1/−1) lies only 0.18 eV inside the conduction band).", "At a charge of +1, it has 3 P at 2.29 Å and 1 As at 2.37 Å, where Ga had 3 P at 2.37 Å and 1 As at 2.42 Å.", "At a charge of −1 it or the atoms near it can rearrange, but the best such structure that was found misses being stable by 0.39 eV where it comes nearest: it has 3 P at 2.29 Å, where Ga had 3 P at 2.37 Å and 1 As at 2.42 Å, and lies 0.9 Å off the site.", "These energies put the crystal 6 meV per atom above its competing phases of other formulas, which is within the functional's error, so it is taken as level with them, which narrows the chemical potentials' range or fixes them.", "With the Fermi level less than 0.68 eV above the valence-band top its energy is below zero, so it would form until it had pushed the Fermi level back."]}, "run_times": {"this_property": ["Our DFT code, r²SCAN single point (8 atoms, 54 k-points): 8 s on 4 vCPUs (AMD EPYC).", "Our DFT code, HSE06 single point with band energies (8 atoms, 54 k-points, bands at 1 k-point): 14 s on 16 vCPUs (AMD EPYC).", "Our DFT code, r²SCAN single point with band energies (8 atoms, 108 k-points, bands at 4 k-points): 9 s on 4 vCPUs (AMD EPYC).", "Our DFT code, r²SCAN DFPT Γ-point phonons, permittivity and Born charges with their ground state (8 atoms, 5×5×5 k-mesh, 7×7×7 k-mesh for the density and further k-points of its own for the field's response): 32 s on 16 vCPUs (AMD EPYC).", "pydefect, finite-size charge corrections, 8 runs: 2 to 3 s each on 4 vCPUs (AMD EPYC), summing to 18 s.", "Its runs, timed or not, include those on the perfect crystal, and any on an element, but not those behind its hull of competing phases."]}}